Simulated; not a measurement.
{"formula": "ZrRu2Zn", "space_group": "P4/mmm", "property": "electric field gradients and quadrupole couplings", "method": {"name": "r²SCAN", "program": "dft", "known_error": "In our tests on 74 crystals, none a known magnet or with a U, 83 quadrupole couplings lay typically 10% from the measured ones, but small ones can be far off, and in four salts with nearly degenerate d orbitals Fe's Mössbauer splittings were mostly 1.6 to 3 times too large."}, "notes": ["The gradients are for atoms at rest. Vzz is the tensor's principal value of largest size. A coupling is the size of eQVzz/h, for the isotope's tabulated quadrupole moment Q (Stone, IAEA, INDC(NDS)-0833, 2021).", "The gradients are those of the magnetic state, whose order, uneven filling of the orbitals or slight distortion can give a site a gradient or an asymmetry that the structure's symmetry forbids. Where it makes a site's atoms differ, the largest is given. An NQR line leaves out the hyperfine field of that order, which would split it."], "caution": "Some of these results are doubtful; see the notes after them.", "structure": {"cell": {"a": 4.315, "c": 3.273}, "sites": [["Zr", "1a", 0, 0, 0], ["Ru", "2e", 0, 0.5, 0.5], ["Zn", "1c", 0.5, 0.5, 0]], "relaxed_in": "r²SCAN", "starting_structure": "a calculated one from the Alexandria database"}, "values": {"sites": {"Zr": {"Vzz_1e21_V_per_m2": 0.34, "asymmetry": 0.0, "isotope": "91Zr", "quadrupole_coupling_size_MHz": 1.43, "highest_NQR_line_MHz": 0.428}, "Ru": {"Vzz_1e21_V_per_m2": -7.08, "asymmetry": 0.3, "isotope": "101Ru", "quadrupole_coupling_size_MHz": 78.8, "highest_NQR_line_MHz": 23.2}, "Zn": {"Vzz_1e21_V_per_m2": 0.47, "asymmetry": 0.0, "Vzz_axis": "along c", "isotope": "67Zn", "quadrupole_coupling_size_MHz": 1.39, "highest_NQR_line_MHz": 0.416}}}, "ground_state": {"method": "r²SCAN", "program": "dft", "energy_above_hull_meV_per_atom": 81, "magnetic_order": "ferromagnetic"}, "notes_on_the_results": {"notes": ["At Zr and Ru, a coarser mesh of k-points may change the gradient by up to a quarter, or by 0.04 × 10²¹ V/m² where it is small.", "The remaining notes are on the crystal's structure and ground state.", "DFT often gives a metal weak moments that the real one lacks, so this one's may not be real.", "The ground state leaves out spin–orbit coupling, which is strong on Ru, and can change or remove the moments, and with them the order and any gap."]}, "run_times": {"this_property": ["r²SCAN single point with electric field gradients, 2 runs (4 atoms, spin-polarised): 58 s (6,400 k-points) and 70 s (16,456 k-points) on 16 vCPUs (Intel Xeon)."]}}